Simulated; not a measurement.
{"formula": "MgHf4Ru5", "space_group": "P4/mmm", "property": "Bader charges", "method": {"name": "r²SCAN, with Bader's analysis of the density", "program": "our DFT code", "known_error": "In our tests on over 100 crystals, our DFT code's and VASP's mean charges of an element differed by 0.01 e in the median, and by about 0.3 e at most, in perchlorates, where our DFT code's match a calculation with all the electrons."}, "notes": ["Sites are numbered by element in the order of the structure's list, and are given only where an element's atoms differ by 0.05 e or more.", "A Bader charge is not an oxidation state: in a salt it's usually smaller, and in an alloy it also counts how the atoms share the space.", "Our own script averages the atoms' charges, and gives any maximum of the density on a bond between two like atoms of a non-metal or metalloid to those atoms.", "Electrons between the atoms, as in an electride, count as an atom's unless the density has a maximum there.", "The values leave out spin–orbit coupling."], "structure": {"cell": {"a": 3.22, "c": 15.94}, "sites": [["Mg", "1a", 0, 0, 0], ["Hf", "2g", 0, 0, 0.1923], ["Hf", "2g", 0, 0, 0.3975], ["Ru", "1d", 0.5, 0.5, 0.5], ["Ru", "2h", 0.5, 0.5, 0.1006], ["Ru", "2h", 0.5, 0.5, 0.2995]], "relaxed_in": "r²SCAN", "starting_structure": "a calculated one from the Alexandria database"}, "values": {"mean_charges_e": {"Mg": 1.57, "Hf": 1.56, "Ru": -1.56}, "charges_of_unlike_sites_e": {"Ru1": -1.52, "Ru2": -1.65, "Ru3": -1.49}, "mean_basin_volumes_Å3": {"Mg": 5.4, "Hf": 12.8, "Ru": 21.8}}, "ground_state": {"method": "r²SCAN", "program": "our DFT code", "energy_above_hull_meV_per_atom": 27, "magnetic_order": "none"}, "run_times": {"this_property": ["Our DFT code, r²SCAN single point with Bader charges (10 atoms, 512 k-points): 33 s on 4 vCPUs (AMD EPYC)."]}}